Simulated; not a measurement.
{"formula": "MgAu6Zn5", "space_group": "Cmmm", "property": "Bader charges", "method": {"name": "r²SCAN, with Bader's analysis of the density", "program": "our DFT code", "known_error": "In our tests on over 100 crystals, our DFT code's and VASP's mean charges of an element differed by 0.01 e in the median, and by about 0.3 e at most, in perchlorates, where our DFT code's match a calculation with all the electrons."}, "notes": ["Sites are numbered by element in the order of the structure's list, and are given only where an element's atoms differ by 0.05 e or more.", "A Bader charge is not an oxidation state: in a salt it's usually smaller, and in an alloy it also counts how the atoms share the space.", "Our own script averages the atoms' charges, and gives any maximum of the density on a bond between two like atoms of a non-metal or metalloid to those atoms.", "Electrons between the atoms, as in an electride, count as an atom's unless the density has a maximum there.", "The values leave out spin–orbit coupling."], "values": {"mean_charges_e": {"Mg": 1.64, "Au": -0.77, "Zn": 0.6}, "charges_of_unlike_sites_e": {"Au1": -0.88, "Au2": -0.72, "Zn1": 0.58, "Zn2": 0.58, "Zn3": 0.63}, "mean_basin_volumes_Å3": {"Mg": 5.4, "Au": 21.2, "Zn": 11.6}}, "structure": {"cell": {"a": 4.467, "b": 13.381, "c": 6.38}, "sites": [["Mg", "2a", 0, 0, 0], ["Au", "4l", 0, 0.5, 0.2568], ["Au", "8n", 0, 0.1713, 0.2516], ["Zn", "2d", 0, 0, 0.5], ["Zn", "4i", 0, 0.3375, 0], ["Zn", "4j", 0, 0.3364, 0.5]], "relaxed_in": "r²SCAN", "starting_structure": "a calculated one from the Alexandria database"}, "ground_state": {"method": "r²SCAN", "program": "our DFT code", "energy_above_hull_meV_per_atom": 9, "magnetic_order": "none"}, "notes_on_the_results": {"notes": ["The remaining notes are on the crystal's structure and ground state.", "The crystal's relaxation began in space group C2/m with 12 atoms in the primitive cell, and ended within 0.03 Å of the higher symmetry of space group Cmmm."]}, "run_times": {"this_property": ["Our DFT code, r²SCAN single point with Bader charges (12 atoms, 480 k-points): 12 s on 16 vCPUs (AMD EPYC)."]}}